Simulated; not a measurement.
{"formula": "ScHfTaO6", "space_group": "P4_2nm", "property": "Pockels effect", "method": {"name": "r²SCAN perturbation theory for χ⁽²⁾, the Raman tensors, the Born charges and the vibrations at Γ, in a clamped cell at 0 K and at low optical frequency", "program": "The DFT code, with our own scripts for combining those by Veithen, Gonze and Ghosez's formula", "known_error": "In our tests on ten bulk crystals with gaps over 1.5 eV in r²SCAN, a main entry was typically 16% from the measured one and 0.6 to 1.3 times it, but three or four times off against films of AlN and GaN, and other entries were rougher."}, "notes": ["r is in Voigt's notation, with x, y and z along a, b and c. Symmetry gives the entries that aren't listed, and all change sign in the inverted crystal.", "Each largest value is over all polarisations of the light and directions of the field. The field's sense, which isn't given, is the one that makes r positive, and its parts' signs follow that.", "A field E changes the refractive index n by −n³rE/2.", "The values leave out spin–orbit coupling.", "The remaining notes are on the crystal's structure and ground state.", "In a wide-gap oxide of Ti, V, Nb, Ta, Mo or W, the gap in r²SCAN is typically 0 to 15% below the measured edge of absorption, by our tests."], "structure": {"cell": {"a": 4.789, "c": 9.481}, "sites": [["Sc", "2a", 0, 0, 0], ["Hf", "2a", 0, 0, 0.3329], ["Ta", "2a", 0, 0, 0.6671], ["O", "4c", 0.1904, 0.1904, 0.5073], ["O", "4c", 0.1931, 0.1931, 0.8248], ["O", "4c", 0.2046, 0.2046, 0.1698]], "relaxed_in": "r²SCAN", "starting_structure": "a calculated one from the Alexandria database"}, "values": {"largest_r_pm_per_V": 0.89, "largest_n3r_pm_per_V": 9.1, "largest_n3r_over_the_permittivity_along_the_field_pm_per_V": 0.3, "of_the_largest_r": {"light_polarised": "at θ = 50° from z, at any φ", "field": "at θ = 61° from z and at the light's φ", "electrons_part_pm_per_V": 0.12, "ions_part_pm_per_V": 0.77, "clamped_permittivity_along_the_field": 30.5, "vibrations_that_give_most": [{"frequency_cm-1": 173, "part_pm_per_V": 0.31, "kinetic_energy": "57% on Hf, 25% on Ta and 17% on O"}, {"frequency_cm-1": 440, "part_pm_per_V": 0.25, "kinetic_energy": "99% on O"}, {"frequency_cm-1": 220, "part_pm_per_V": 0.24, "kinetic_energy": "69% on O and 30% on Ta"}]}, "r_pm_per_V": {"r51": -0.79, "r13": -0.65, "r33": -0.12}, "electrons_parts_pm_per_V": {"r51": -0.12, "r13": -0.13, "r33": 0.1}, "ions_parts_pm_per_V": {"r51": -0.67, "r13": -0.52, "r33": -0.22}, "refractive_indices_for_light_polarised": {"across c": 2.12, "along c": 2.239}}, "ground_state": {"method": "r²SCAN", "program": "dft", "energy_above_hull_meV_per_atom": 29, "magnetic_order": "none"}, "notes_on_the_results": {"notes": ["The electrons' response keeps r²SCAN's own gap, which is about 4.0 eV on its k-mesh, though a mesh can miss the band edges. The cell is clamped, as above its acoustic resonances, so the part that a piezoelectric strain adds is left out.", "The product n³r is largest for about the same light and field as r.", "The ratio of n³r to the clamped permittivity along the field is largest for about the same light and field as r."]}, "run_times": {"this_property": ["r²SCAN DFPT Raman tensors and χ⁽²⁾ with their ground state (18 atoms, 32 k-points, 108-point k-mesh for the density and further k-points of its own for the field's response): 3.9 min on 16 vCPUs (Intel Xeon).", "r²SCAN DFPT Γ-point phonons, permittivity and Born charges with their ground state (18 atoms, 75 k-points, further k-points of its own for the field's response): 29 s on 16 vCPUs (AMD EPYC).", "Together these used 70 vCPU-minutes."]}}